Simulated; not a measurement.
{"formula": "CsSr2OsO5", "space_group": "Immm", "property": "Mössbauer parameters", "of": {"nucleus": "189Os"}, "method": {"name": "r²SCAN", "program": "dft", "known_error": "These runs use the DFT code's usual PAW data, as the ground state did."}, "notes": ["The parameters are for atoms at rest. Velocities are for the γ ray of 36.2 keV. The coupling is eQVzz, for the ground level's tabulated quadrupole moment Q of +860 mb (Stone, IAEA, INDC(NDS)-0833, 2021).", "The hyperfine field rests on the calculated magnetic order, leaves out its orbital and dipolar parts, which can be as large, and isn't given as a value. It has hardly been tested at this nucleus, and may be several times off.", "The isomer shift is against a source of ¹⁸⁹Ir, from the density at the nucleus by a straight line that is fitted to the measured shifts of 5 sites. So few sites, none of them in an alloy, make the known error itself unsure, and three of them are complex ions, which we calculated in salts of our own choice. We haven't compared this nucleus's calculated couplings with measured ones.", "Spin–orbit coupling is left out, which can move the gradients at and beside Os. In our tests it moved some heavy elements' by next to nothing, and Bi's in Bi₂Se₃ by over half.", "The gradients are those of the magnetic state, whose order, uneven filling of the orbitals or slight distortion can give a site a gradient or an asymmetry that the structure's symmetry forbids.", "The gradient at Os depends on how its open d shell is filled, which spin–orbit coupling, left out here, can change. In our tests on four salts of Fe with nearly degenerate d orbitals, the splittings were mostly 1.6 to 3 times too large.", "The remaining notes are on the crystal's structure and ground state.", "With spin–orbit coupling a gap in r²SCAN is usually too narrow, so it needn't be nearer the real one than the gap without.", "The magnetic orders were compared without spin–orbit coupling, which is strong on Os, and can change which is lowest.", "r²SCAN can choose the wrong magnetic order, or give one to a crystal that really has none."], "caution": "The crystal's structure or ground state is in some doubt; see the notes after the results.", "values": {"sites": {"Os": {"isomer_shift_mm_per_s": 0.12, "quadrupole_coupling_mm_per_s": 16.2, "Vzz_1e21_V_per_m2": 22.7, "asymmetry": 0.45, "Vzz_axis": "along a (towards a neighbouring O)", "contact_hyperfine_field_T": null}}}, "structure": {"cell": {"a": 3.939, "b": 6.403, "c": 11.328}, "sites": [["Cs", "2a", 0, 0, 0], ["Sr", "4j", 0.5, 0, 0.276], ["Os", "2c", 0.5, 0.5, 0], ["O", "2d", 0.5, 0, 0.5], ["O", "8l", 0, 0.2068, 0.3691]], "relaxed_in": "r²SCAN", "starting_structure": "a calculated one from the Alexandria database"}, "ground_state": {"method": "r²SCAN", "program": "dft", "energy_above_hull_meV_per_atom": 0, "magnetic_order": "antiferromagnetic"}, "notes_on_the_results": {"notes": ["At Os the calculation gives a contact hyperfine field of size 86.3 T.", "By Löwdin's projections in the DFT code, Os's d orbitals hold 5.75 electrons, and dxy + dx²−y² − (dxz + dyz)/2 − dz² is +0.09, with z along the axis of Vzz. These counts move charge from anions to cations, so they compare only between sites with like neighbours, and to about 0.03 electron. A positive imbalance makes Vzz more positive, but uneven p orbitals, which aren't counted, often outweigh it.", "The remaining notes are on the crystal's structure and ground state.", "Without a U, the gap in r²SCAN of a compound with moments on an open d shell can be several times too narrow."]}, "run_times": {"this_property": ["r²SCAN single point with electric field gradients (18 atoms, 150 k-points, spin-polarised): 42 s on 4 vCPUs (Intel Xeon).", "r²SCAN single point (18 atoms, 150 k-points, spin-polarised): 19 s on 16 vCPUs (Intel Xeon).", "Together these used 7.9 vCPU-minutes."]}}